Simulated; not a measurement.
{"formula": "C21H30AgF6Sb", "space_group": "R3", "property": "Bader charges", "method": {"name": "r²SCAN+rVV10, with Bader's analysis of the density", "program": "our DFT code", "known_error": "In our tests on over 100 crystals, our DFT code's and VASP's mean charges of an element differed by 0.01 e in the median, and by about 0.3 e at most, in perchlorates, where our DFT code's match a calculation with all the electrons."}, "notes": ["Sites are numbered by element in the order of the structure's list, and are given only where an element's atoms differ by 0.05 e or more.", "A Bader charge is not an oxidation state: in a salt it's usually smaller, and in an alloy it also counts how the atoms share the space.", "Our own script averages the atoms' charges, and gives any maximum of the density on a bond between two like atoms of a non-metal or metalloid to those atoms.", "The values leave out spin–orbit coupling.", "The remaining notes are on the crystal's structure and ground state.", "r²SCAN+rVV10 puts Cu's and Ag's filled d levels too high, so such a compound's gap is typically 0.6 to 1.1 eV too narrow, and can close."], "values": {"mean_charges_e": {"Ag": 0.53, "C": -0.03, "Sb": 3.39, "H": 0.04, "F": -0.73}, "charges_of_unlike_sites_e": {"C1": 0.0, "C2": 0.03, "C3": -0.01, "C4": 0.03, "C5": -0.13, "C6": -0.14, "C7": 0.0, "H1": 0.04, "H2": 0.03, "H3": 0.03, "H4": 0.11, "H5": 0.0, "H6": 0.01, "H7": 0.04, "H8": 0.09, "H9": -0.01, "H10": 0.02}, "mean_basin_volumes_Å3": {"Ag": 18.0, "C": 8.7, "Sb": 8.2, "H": 6.6, "F": 16.5}}, "structure": {"cell": {"a": 11.29, "c": 13.881}, "sites": [["Ag", "3a", 0, 0, 0.0015], ["C", "9b", 0.0018, 0.2463, 0.5722], ["C", "9b", 0.0829, 0.4048, 0.5609], ["C", "9b", 0.0961, 0.8847, 0.594], ["C", "9b", 0.1054, 0.751, 0.5932], ["C", "9b", 0.1324, 0.4542, 0.6619], ["C", "9b", 0.1907, 0.7655, 0.681], ["C", "9b", 0.2135, 0.4236, 0.5118], ["Sb", "3a", 0, 0, 0.2834], ["H", "9b", 0.0073, 0.6568, 0.5873], ["H", "9b", 0.0264, 0.4471, 0.5254], ["H", "9b", 0.0267, 0.8791, 0.5373], ["H", "9b", 0.0653, 0.2609, 0.0486], ["H", "9b", 0.0574, 0.8989, 0.6626], ["H", "9b", 0.1189, 0.3768, 0.2952], ["H", "9b", 0.1339, 0.4167, 0.1717], ["H", "9b", 0.1483, 0.7282, 0.752], ["H", "9b", 0.1359, 0.0945, 0.8343], ["H", "9b", 0.1756, 0.8073, 0.4436], ["F", "9b", 0.0774, 0.9207, 0.2027], ["F", "9b", 0.1593, 0.0816, 0.3609]], "relaxed_in": "r²SCAN+rVV10", "starting_structure": "a measured one from the Crystallography Open Database"}, "ground_state": {"method": "r²SCAN+rVV10", "program": "our DFT code", "energy_above_hull_meV_per_atom": 124, "magnetic_order": "none"}, "notes_on_the_results": {"notes": ["The remaining notes are on the crystal's structure and ground state.", "Its volume ends 5% smaller than in the measured structure from which it began. The calculation leaves out thermal and zero-point expansion."]}, "run_times": {"this_property": ["Our DFT code, r²SCAN+rVV10 single point with Bader charges (59 atoms, 81 k-points): 41 s on 16 vCPUs (Intel Xeon)."]}}